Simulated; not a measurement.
{"material": "amorphous SiO₂/largely crystalline HfO₂ with an oxide layer of 75% Ac and 25% Lu", "family": "dipole layers between amorphous silica and largely crystalline hafnia", "design": {"dopant": "Ac", "codopant": "Lu", "share": 25}, "added_cations_1e14_per_cm2": {"Ac": 5.44, "Lu": 1.81}, "method": "Learned potentials made this structure. NEP89 quenched the two films, and PET-MAD relaxed them, and then, with every mass set to 25 u, melted the middle of the stack at 5000 K, held it at 3200 K for 4.5 ps, cooled it to 1400 K in 9 ps and then to 100 K, and relaxed it. r²SCAN at 500 eV (PAW, Γ point, dipole correction) then relaxed it for up to 12 steps, towards 0.12 eV/Å. Atoms tagged 0 stayed where the potentials put them, and those tagged 2 moved as one body. The undoped stacks' and crystalline oxides' values were calculated beforehand in the DFT code, with the same PAW files. A threshold shift is the vacuum step of a blank, which is the same stack with a layer of HfO₂, less this stack's.", "check_against_measurements": "This method missed its check: for six elements, differences between mean shifts were 0.32 V off, where 0.25 was allowed and predicting no change gives 0.44. That supports a large change's direction, and not its size. The other quantities are unchecked. No measured shift was compared for Ac. No measured shift was compared for Lu.", "limits": "There is no silicon channel, gate metal or fixed charge, and the layer was put at the interface by hand. The potentials have no explicit long-range electrostatics. PET-MAD's energies favour large dipoles more than r²SCAN's do, so it probably exaggerates differences between layers. The slab's free faces can set its gap. The melt's height is fixed by an assumed volume for each oxide, which the added thickness mostly repeats.", "note": "This is one small glass. Its step scatters from glass to glass by 0.6 to 1.2 V, depending on the layer, so only the mean of many is a prediction. A state's shares are as the DFT code divides it among the atoms, and another division would give other shares.", "zero_of_the_shifts": "The blank only adds HfO₂ to HfO₂, which should shift nothing, yet its vacuum step lies 0.26 ± 0.05 V from that of the stack with no layer, for an unknown cause. So the zero of these shifts is unsure by about that much, and those from the blank were mostly more negative than the measured ones.", "threshold_shift_of_all_cells_V": {"mean": -0.499, "standard_error": 0.071, "cells": 128, "mean_from_the_stack_with_no_layer": -0.234}, "r2SCAN": {"vacuum_step_hafnia_less_silica_eV": -1.895, "slab_gap_eV": 3.512, "highest_filled_state_shares": {"O": 0.92, "Si": 0.02, "Hf": 0.01, "Ac": 0.03, "Lu": 0.02}, "lowest_empty_state_shares": {"O": 0.4, "Si": 0.0, "Hf": 0.6, "Ac": 0.0, "Lu": 0.0}, "threshold_shift_V": 0.192, "largest_force_left_eV_per_angstrom": 0.096, "dopants": {"Ac": {"effective_coordination_number": 6.16, "oxygen_bond_angstrom": 2.581, "share_of_its_oxygens_on_Si": 0.59, "share_of_its_oxygens_on_Hf": 0.45}, "Lu": {"effective_coordination_number": 4.55, "oxygen_bond_angstrom": 2.178, "share_of_its_oxygens_on_Si": 0.5, "share_of_its_oxygens_on_Hf": 0.4}}, "Si_O_Si_bridges": 40, "oxygens_on_one_Si": 16, "O_O_bonds": 0}, "structure_from_the_learned_potentials": {"cell_angstrom": [10.5, 10.5, 30.0], "elements": "O O O O O Si Si Si Si O Si Si O O O O O O O O Si Si O O Si Si O O O O Si O O Si Si O O Si O O Si Si Si Si O Si O O O O O O Si Si O O O Si O O O O O Si O O O O O Si O O Hf O Hf Hf Hf Hf O O O O O O O O O O O Hf O O O O O O O O O O O O O O Hf Hf Hf O O O O O Hf Hf Hf O O O O O Hf Hf Hf Hf Hf Hf O Hf O Hf Hf O O O O O Hf Hf O O Hf O O O O Ac O O O O O O Lu Ac O O O Ac Lu O Ac Ac Ac O", "tags": "01101001111001001110010101100011110000111111101110000111000000000011100122111121112121122122212112121221121221212121121212212222112211112122211211111111111111111111", "positions_angstrom": [[1.5, 6.109, 8.8], [2.137, 2.283, 12.63], [1.779, 10.285, 11.865], [9.453, 1.032, 5.473], [2.042, 7.624, 12.089], [4.208, 8.184, 6.479], [9.647, 2.476, 6.268], [8.175, 1.327, 10.941], [1.91, 8.823, 11.058], [6.622, 0.787, 10.812], [7.145, 3.884, 9.685], [3.072, 6.487, 8.667], [7.533, 4.379, 8.17], [9.439, 4.95, 12.246], [8.498, 3.562, 5.855], [2.8, 2.696, 7.793], [2.13, 1.628, 10.011], [9.541, 6.5, 10.12], [4.365, 3.687, 13.152], [9.347, 2.106, 7.831], [7.524, 4.675, 6.583], [8.593, 5.939, 11.337], [7.769, 8.031, 7.912], [4.205, 1.193, 11.48], [6.704, 9.218, 7.942], [0.209, 7.102, 9.178], [6.686, 1.262, 14.122], [3.265, 4.152, 5.708], [8.193, 6.123, 6.199], [9.105, 8.671, 5.672], [3.107, 2.886, 13.832], [8.47, 2.973, 14.394], [9.144, 0.463, 9.979], [2.605, 7.799, 15.974], [9.963, 10.041, 5.985], [0.976, 9.902, 5.465], [5.645, 8.907, 6.757], [2.952, 1.328, 8.657], [5.705, 3.026, 9.823], [3.595, 1.688, 14.815], [8.342, 1.372, 13.999], [4.657, 8.327, 10.328], [2.52, 1.191, 11.51], [7.345, 6.883, 13.839], [8.732, 1.17, 12.429], [2.338, 2.895, 6.236], [7.97, 7.116, 12.319], [3.989, 6.774, 10.045], [9.059, 0.368, 15.025], [3.351, 7.867, 7.832], [0.69, 3.065, 6.104], [9.98, 10.101, 7.607], [4.397, 5.188, 6.346], [5.268, 1.473, 10.217], [5.824, 8.874, 9.335], [5.142, 1.446, 18.239], [5.934, 4.643, 6.143], [2.359, 10.478, 6.08], [3.961, 5.355, 7.915], [3.424, 9.337, 5.659], [2.252, 0.192, 7.713], [2.692, 1.472, 5.486], [4.458, 0.77, 8.921], [8.807, 7.499, 6.805], [10.143, 7.243, 7.668], [4.354, 6.725, 5.732], [0.792, 8.447, 9.909], [7.258, 5.195, 10.641], [6.153, 5.752, 13.66], [9.003, 0.622, 8.389], [7.481, 0.161, 7.959], [3.287, 9.205, 10.231], [4.02, 5.038, 24.106], [5.17, 3.287, 24.53], [4.035, 10.224, 17.908], [9.759, 3.544, 18.298], [1.101, 6.243, 17.719], [5.612, 1.565, 20.227], [10.42, 3.296, 24.535], [3.825, 10.402, 20.073], [6.414, 3.355, 20.874], [1.583, 3.381, 20.948], [2.728, 3.294, 24.481], [7.129, 6.839, 18.388], [5.491, 5.038, 22.717], [1.274, 10.225, 20.908], [9.551, 1.991, 17.082], [5.49, 8.54, 22.714], [10.417, 10.295, 24.529], [4.548, 8.382, 20.674], [7.975, 10.294, 24.48], [8.017, 8.543, 22.523], [5.492, 1.541, 22.712], [8.019, 9.357, 17.82], [2.726, 10.291, 24.477], [2.279, 4.02, 14.658], [0.626, 8.192, 18.523], [2.77, 1.546, 22.522], [4.839, 4.737, 18.896], [2.768, 8.545, 22.517], [3.862, 2.686, 20.217], [5.168, 10.29, 24.527], [5.165, 6.788, 24.529], [5.712, 3.446, 16.04], [9.745, 5.465, 20.875], [1.356, 10.296, 23.004], [9.061, 1.442, 20.582], [8.019, 5.042, 22.525], [10.416, 6.792, 24.53], [5.272, 8.716, 18.763], [7.974, 6.796, 24.48], [8.965, 7.292, 20.483], [6.609, 3.29, 23.005], [2.164, 1.474, 20.147], [1.359, 3.296, 23.006], [2.16, 4.747, 18.694], [3.585, 6.751, 20.435], [8.02, 1.546, 22.524], [9.153, 9.869, 20.266], [7.978, 3.294, 24.482], [3.206, 4.718, 20.338], [4.018, 8.539, 24.103], [9.269, 8.543, 24.108], [0.203, 8.536, 20.403], [6.605, 6.79, 23.005], [9.272, 5.042, 24.109], [2.724, 6.795, 24.473], [4.024, 1.54, 24.105], [0.941, 6.671, 20.974], [6.641, 5.126, 19.332], [6.607, 10.291, 23.004], [0.24, 8.545, 22.718], [6.376, 10.096, 20.876], [0.161, 1.693, 19.389], [9.248, 3.545, 20.454], [0.269, 4.61, 16.802], [9.272, 1.545, 24.109], [7.526, 8.562, 19.732], [0.242, 1.549, 22.718], [2.769, 5.04, 22.52], [1.354, 6.794, 23.002], [6.298, 7.079, 20.825], [3.054, 6.653, 17.058], [0.24, 5.044, 22.716], [2.458, 1.158, 18.124], [3.857, 6.272, 12.8], [3.557, 7.854, 14.665], [5.061, 8.263, 11.898], [8.422, 6.306, 14.897], [7.801, 3.977, 18.153], [8.2, 2.825, 10.334], [5.401, 9.978, 16.37], [6.632, 8.192, 16.769], [0.024, 10.334, 17.023], [1.02, 7.322, 15.845], [7.556, 1.464, 19.39], [6.659, 8.215, 14.53], [3.575, 3.422, 16.998], [6.297, 3.649, 14.116], [2.612, 9.311, 16.671], [7.141, 1.597, 16.874], [4.942, 9.978, 13.927], [10.223, 4.82, 14.419], [10.088, 5.516, 18.97]]}, "structure_after_r2SCAN": {"cell_angstrom": [10.5, 10.5, 30.0], "elements": "O O O O O Si Si Si Si O Si Si O O O O O O O O Si Si O O Si Si O O O O Si O O Si Si O O Si O O Si Si Si Si O Si O O O O O O Si Si O O O Si O O O O O Si O O O O O Si O O Hf O Hf Hf Hf Hf O O O O O O O O O O O Hf O O O O O O O O O O O O O O Hf Hf Hf O O O O O Hf Hf Hf O O O O O Hf Hf Hf Hf Hf Hf O Hf O Hf Hf O O O O O Hf Hf O O Hf O O O O Ac O O O O O O Lu Ac O O O Ac Lu O Ac Ac Ac O", "tags": "01101001111001001110010101100011110000111111101110000111000000000011100122111121112121122122212112121221121221212121121212212222112211112122211211111111111111111111", "positions_angstrom": [[1.5, 6.109, 8.8], [2.22, 2.35, 12.572], [1.798, 10.284, 11.884], [9.453, 1.032, 5.473], [2.014, 7.585, 12.04], [4.208, 8.184, 6.479], [9.647, 2.476, 6.268], [8.204, 1.364, 10.906], [1.895, 8.821, 11.054], [6.647, 0.821, 10.81], [7.112, 3.902, 9.672], [3.072, 6.487, 8.667], [7.533, 4.379, 8.17], [9.294, 4.865, 12.168], [8.498, 3.562, 5.855], [2.8, 2.696, 7.793], [2.122, 1.608, 10.004], [9.552, 6.454, 10.08], [4.634, 3.628, 12.908], [9.347, 2.106, 7.831], [7.524, 4.675, 6.583], [8.553, 5.945, 11.272], [7.769, 8.031, 7.912], [4.216, 1.152, 11.458], [6.704, 9.218, 7.942], [0.212, 7.106, 9.176], [6.831, 1.383, 13.966], [3.265, 4.152, 5.708], [8.193, 6.123, 6.199], [9.105, 8.671, 5.672], [3.317, 3.004, 13.653], [8.674, 3.006, 14.341], [9.158, 0.471, 9.963], [2.797, 8.024, 15.834], [9.963, 10.041, 5.985], [0.976, 9.902, 5.465], [5.645, 8.907, 6.757], [2.952, 1.328, 8.657], [5.687, 3.029, 9.795], [3.682, 1.872, 14.747], [8.476, 1.437, 13.887], [4.645, 8.348, 10.306], [2.533, 1.184, 11.502], [7.458, 6.962, 13.758], [8.888, 1.225, 12.336], [2.338, 2.895, 6.236], [8.042, 7.184, 12.219], [4.001, 6.785, 10.026], [9.147, 0.402, 14.909], [3.351, 7.867, 7.832], [0.69, 3.065, 6.104], [9.98, 10.101, 7.607], [4.397, 5.188, 6.346], [5.277, 1.476, 10.209], [5.812, 8.896, 9.313], [5.384, 1.656, 18.1], [5.934, 4.643, 6.143], [2.359, 10.478, 6.08], [3.961, 5.355, 7.915], [3.424, 9.337, 5.659], [2.252, 0.192, 7.713], [2.692, 1.472, 5.486], [4.458, 0.77, 8.921], [8.807, 7.499, 6.805], [10.143, 7.243, 7.668], [4.354, 6.725, 5.732], [0.764, 8.463, 9.899], [7.189, 5.242, 10.584], [6.218, 5.89, 13.599], [9.003, 0.622, 8.389], [7.481, 0.161, 7.959], [3.259, 9.201, 10.2], [4.279, 5.282, 23.943], [5.429, 3.531, 24.368], [4.266, 10.454, 17.76], [10.028, 3.688, 18.093], [1.306, 6.432, 17.522], [5.839, 1.783, 20.056], [10.678, 3.541, 24.372], [4.055, 10.631, 19.927], [6.645, 3.588, 20.717], [1.8, 3.661, 20.793], [2.986, 3.539, 24.319], [7.38, 6.994, 18.286], [5.749, 5.282, 22.554], [1.504, 10.466, 20.755], [9.833, 2.108, 16.942], [5.748, 8.784, 22.552], [10.675, 10.54, 24.367], [4.807, 8.62, 20.515], [8.233, 10.538, 24.317], [8.275, 8.788, 22.36], [5.75, 1.786, 22.549], [8.245, 9.489, 17.684], [2.984, 10.536, 24.314], [2.594, 4.324, 14.324], [0.85, 8.376, 18.394], [3.028, 1.791, 22.359], [5.116, 4.92, 18.741], [3.026, 8.79, 22.355], [4.087, 2.909, 20.065], [5.426, 10.534, 24.364], [5.423, 7.032, 24.367], [5.926, 3.604, 15.837], [10.048, 5.66, 20.667], [1.614, 10.541, 22.841], [9.309, 1.654, 20.422], [8.277, 5.287, 22.362], [10.674, 7.037, 24.368], [5.496, 8.914, 18.61], [8.232, 7.041, 24.318], [9.239, 7.482, 20.338], [6.867, 3.535, 22.842], [2.398, 1.708, 19.958], [1.617, 3.541, 22.844], [2.408, 5.001, 18.544], [3.869, 6.978, 20.292], [8.278, 1.79, 22.361], [9.389, 10.083, 20.11], [8.236, 3.538, 24.319], [3.471, 4.962, 20.153], [4.276, 8.784, 23.94], [9.527, 8.787, 23.945], [0.447, 8.765, 20.25], [6.863, 7.034, 22.843], [9.53, 5.287, 23.946], [2.982, 7.039, 24.31], [4.282, 1.784, 23.943], [1.221, 6.91, 20.814], [6.94, 5.224, 19.145], [6.865, 10.536, 22.842], [0.498, 8.79, 22.555], [6.613, 10.319, 20.725], [0.406, 1.976, 19.275], [9.413, 3.789, 20.264], [0.578, 4.731, 16.616], [9.53, 1.79, 23.946], [7.787, 8.743, 19.59], [0.5, 1.793, 22.556], [3.028, 5.284, 22.357], [1.612, 7.038, 22.839], [6.554, 7.349, 20.709], [3.257, 6.834, 16.859], [0.498, 5.288, 22.553], [2.709, 1.398, 17.977], [3.905, 6.256, 12.766], [3.692, 8.062, 14.501], [5.087, 8.318, 11.85], [8.56, 6.307, 14.739], [8.055, 4.122, 17.921], [8.187, 2.86, 10.304], [5.612, 10.161, 16.25], [6.79, 8.351, 16.674], [0.212, 10.338, 16.723], [1.184, 7.625, 15.748], [7.794, 1.68, 19.263], [6.86, 8.316, 14.466], [3.786, 3.62, 16.805], [6.55, 3.785, 13.922], [2.843, 9.518, 16.551], [7.391, 1.761, 16.707], [5.105, 10.084, 13.783], [10.402, 4.866, 14.228], [10.32, 5.709, 18.761]]}, "run_times": ["melt and quench of 2 cells with the learned potential PET-MAD, 64 runs (164 atoms): 3,224 to 7,169 s each on 4 vCPUs (AMD EPYC, Intel Xeon).", "r²SCAN relaxation, 128 runs (164 atoms): 343 to 2,541 s each on 16 vCPUs (AMD EPYC, Intel Xeon).", "HSE06 single point, 4 runs (164 atoms): 760 to 2,092 s each on 16 vCPUs (AMD EPYC, Intel Xeon)."]}